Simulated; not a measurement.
{"formula": "SrCoAgP", "space_group": "P4/nmm", "property": "magnetic moments under pressure", "method": {"name": "r²SCAN, from cells of slightly less and more volume with the shape and atoms relaxed, at 0 K", "program": "dft", "known_error": "In our tests of r²SCAN on three strongly magnetic metals, the net moment's fall with pressure was within 12% of the measured one in two of them, but three times too small in YFe₂, and in 29 crystals whose d ln m/d ln V was 1 or more, another meta-GGA found no magnetic order in half, and typically differed by a factor of two in the rest."}, "notes": ["The remaining notes are on the crystal's structure and ground state.", "r²SCAN puts the magnetic metals Cr, Fe and Co too low in energy beside many of their compounds, so one that has been made can seem unstable, most of all where that element is among its competing phases.", "r²SCAN can give a metal moments that are too large, or that the real one lacks, and can choose the wrong order."], "caution": "The crystal's structure or ground state is in some doubt; see the notes after the results.", "values": {"log_moment_slope_with_log_volume": 1.33, "hydrostatic_bulk_modulus_GPa": 63.7}, "structure": {"origin_choice": 2, "cell": {"a": 3.823, "c": 11.028}, "sites": [["Sr", "2c", 0.25, 0.25, 0.2442], ["Co", "2a", 0.75, 0.25, 0], ["Ag", "2b", 0.75, 0.25, 0.5], ["P", "2c", 0.25, 0.25, 0.8985]], "relaxed_in": "r²SCAN", "starting_structure": "a calculated one from the Alexandria database"}, "ground_state": {"method": "r²SCAN", "program": "dft", "energy_above_hull_meV_per_atom": 69, "magnetic_order": "antiferromagnetic", "kind_of_order_is_decided_in_this_method": false}, "notes_on_the_results": {"notes": ["With 2% less and more volume (steps of 0.02 in ln V), and the shape and atoms relaxed, in the same magnetic order, the pressure changes by +1.34 and −1.21 GPa, which is a bulk modulus of 63.7 GPa. Each 1% of volume changes a by 0.25% and c by 0.50%.", "The integral of the spin density's size, which is 0.18 μB per atom, changes by −2.81% when squeezed and by +2.50% when stretched, so d ln m/d ln V is 1.33.", "The remaining notes are on the crystal's structure and ground state.", "The magnetic order is undecided, since the lowest states are too close to rank with confidence."]}, "run_times": {"this_property": ["r²SCAN relaxation in a fixed cell, 5 runs (16 atoms, 324 k-points, spin-polarised): from 33 s (1 step) to 85 s (3 steps) on 16 vCPUs, summing to 4.2 min."]}}